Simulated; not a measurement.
{"formula": "BaNi3(CO3)4", "space_group": "R32", "property": "relaxed structure and formation energy", "method": {"name": "r²SCAN+U (U = 2.4 eV on Ni)", "program": "dft", "known_error": "On oxides and halides with a U in our tests, it missed measured formation enthalpies by 0.03 eV per atom and volumes by 1% on average. Its competing phases and elements may have used any of our builds. Put on one zero, their energies agreed within 0.13 meV per atom in nine of ten, but about one magnetic run in fifty ended in another state."}, "notes": ["A learned potential took the relaxation's first steps, and DFT finished it. No distortion of lower symmetry was looked for, except any that an order of spins or orbitals brings, so the crystal may be unstable against one.", "The hull is built from a list of measured and predicted phases of these elements, in the same method. Most of those were relaxed by a learned potential and then loosely by DFT, which in a few left the potential's cell as it was.", "The energies of the metals with a U, and of O₂, F₂ and Cl₂, each have a shift that is fitted to measured formation enthalpies.", "A label such as C1 counts that element's sites, in the structure's order.", "The formation energy is relative to bcc Ba, Ni's fitted energy, graphite and O₂'s fitted energy.", "Our list of phases has no other structure of this formula, so none was compared.", "Its gap is called direct or indirect in the zone of the magnetic cell, which is twice as large as the crystal's primitive cell and folds its bands.", "In our tests on oxides of divalent Mn or Ni, the gap in r²SCAN with a U was mostly too narrow, by up to 1.8 eV.", "r²SCAN+U can choose the wrong magnetic order, or give one to a crystal that really has none."], "structure": {"cell": {"a": 9.6, "c": 8.046}, "sites": [["Ba", "3a", 0, 0, 0], ["Ni", "9d", 0.5484, 0, 0], ["C", "3b", 0, 0, 0.5], ["C", "9e", 0.4496, 0, 0.5], ["O", "9e", 0.5863, 0, 0.5], ["O", "9e", 0.8652, 0, 0.5], ["O", "18f", 0.0115, 0.2146, 0.2013]], "relaxed_in": "r²SCAN+U (U = 2.4 eV on Ni)", "before_relaxation": {"source": "a calculated one from the Alexandria database", "space_group": "R32", "cell": {"a": 9.693, "c": 8.176}, "sites": [["Ba", "3a", 0, 0, 0], ["Ni", "9d", 0.547, 0, 0], ["C", "3b", 0, 0, 0.5], ["C", "9e", 0.4507, 0, 0.5], ["O", "9e", 0.5875, 0, 0.5], ["O", "9e", 0.8653, 0, 0.5], ["O", "18f", 0.0103, 0.2134, 0.2016]]}}, "values": {"formation_energy_eV_per_atom": -1.698, "energy_above_hull_meV_per_atom": 66, "band_gap_eV": 3.57, "gap_is_direct": false, "least_direct_gap_eV": 3.61, "density_g_per_cm3": 4.29, "volume_Å3_per_atom": 10.7, "magnetic_order": "antiferromagnetic", "kind_of_order_is_decided_in_this_method": true, "net_moment_μB_per_formula_unit": 0.0, "dimensions_of_bonding": 3, "is_polar": false, "nearest_neighbours_Å": {"C–O": 1.27, "Ni–O": 2.0, "Ba–O": 2.58}, "neighbours": {"Ba": "6 O at 2.58 Å [BaO₆ trigonal prism; 6 more O at 3.19 Å]", "Ni": "6 O (2 at 2.00 and 4 at 2.13 Å) [NiO₆ octahedron, angles 78 to 96°]", "C1 and C2": "3 O at 1.27 to 1.31 Å", "O1 and O2": "1 C at 1.29 to 1.31 Å and 2 Ni at 2.13 Å", "O3": "1 C at 1.27 Å, 1 Ni at 2.00 Å (C–O–Ni 141°) and 1 Ba at 2.58 Å"}, "shortest_distances_of_other_pairs_Å": {"Ni–Ni": 3.33, "Ba–Ni": 3.88}, "lowest_mixture_of_other_formulas": [{"formula": "NiCO3", "space_group": "R-3c", "share_of_atoms": 0.75, "formation_energy_eV_per_atom": -1.506, "structure_is_from": "the Materials Project"}, {"formula": "BaCO3", "space_group": "Pnma", "share_of_atoms": 0.25, "formation_energy_eV_per_atom": -2.539, "structure_is_from": "the Materials Project"}], "energy_above_that_mixture_meV_per_atom": 66}, "notes_on_the_results": {"notes": ["Through its 6 O, Ba shares corners with 6 Ni and 6 C. Through its 6 O, Ni shares edges with 2 Ni, and corners with 2 Ba and 6 C. Through its 3 O, C1 shares corners with 6 Ni. Through its 3 O, C2 shares corners with 2 Ba and 4 Ni.", "Occupations of the d shells' natural orbitals, out of 1 for each spin, with U = 2.4 eV on Ni: Ni, majority 1.00 × 4, 0.99 and minority 1.00 × 3, 0.12, 0.11."]}, "run_times": {"relaxation_and_ground_state": ["The learned potential PET-OMat, first guess at the structure, which DFT may not use (20 atoms): 11 s on 4 vCPUs (AMD EPYC).", "r²SCAN+U single point, 6 runs: from 10 s (20 atoms, 28 k-points, light settings) to 30 s (20 atoms, 54 k-points, spin-polarised) on 4 vCPUs (AMD EPYC), summing to 1.9 min.", "r²SCAN+U single point, 10 runs (spin-polarised): from 11 s (40 atoms, 14 k-points, light settings) to 35 s (20 atoms, 6×6×6 k-mesh) on 16 vCPUs (AMD EPYC), summing to 3.1 min.", "r²SCAN+U relaxation (20 atoms, 54 k-points, spin-polarised, 5 steps): 15 s on 16 vCPUs (AMD EPYC).", "r²SCAN+U single point with band energies, 3 runs (40 atoms, 108 k-points, spin-polarised): from 33 s (bands at 7 k-points) to 77 s (bands at 43 k-points) on 16 vCPUs (AMD EPYC), summing to 2.5 min.", "Together these used 1.7 vCPU-hours."]}}